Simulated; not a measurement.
{"formula": "BaMn2Fe4O11", "space_group": "Cc", "property": "band gap", "method": {"name": "HSE06, without phonons or spin–orbit coupling", "program": "dft", "known_error": "In our tests on 44 magnetic insulators of 3d metals, HSE06 missed the measured gap, mostly an edge of absorption, by 0.7 eV on average, and was usually too wide."}, "notes": ["The least direct gap is taken within one spin.", "Coordinates of k are in the reciprocal axes of the conventional cell.", "The remaining notes are on the crystal's structure and ground state.", "r²SCAN+U can choose the wrong magnetic order, or give one to a crystal that really has none."], "structure": {"cell": {"a": 5.809, "b": 10.02, "c": 13.482, "beta": 89.91}, "sites": [["Ba", "4a", -0.0014, 0.1654, 0.0003], ["Mn", "4a", 0.0003, 0.001, 0.7475], ["Mn", "4a", 0.248, 0.2488, 0.7475], ["Fe", "4a", 0.007, 0.4969, 0.8928], ["Fe", "4a", 0.2522, 0.2511, 0.2463], ["Fe", "4a", 0.4927, 0.0026, 0.6021], ["Fe", "4a", 0.4984, 0.333, 0.978], ["O", "4a", -0.0003, 0.3492, 0.4967], ["O", "4a", 0.011, 0.3241, 0.8255], ["O", "4a", 0.014, 0.1619, 0.6726], ["O", "4a", 0.2264, 0.4228, 1.0013], ["O", "4a", 0.2319, 0.0822, 0.17], ["O", "4a", 0.2343, 0.0881, 0.8237], ["O", "4a", 0.265, 0.4115, 0.6726], ["O", "4a", 0.2688, 0.4182, 0.326], ["O", "4a", 0.2731, 0.0772, 0.4927], ["O", "4a", 0.4888, 0.1747, 0.6706], ["O", "4a", 0.4883, 0.3365, 0.826]], "relaxed_in": "r²SCAN+U (U = 1.7 eV on Mn and 2.5 eV on Fe)", "starting_structure": "a calculated one from the Materials Project"}, "values": {"band_gap_eV": 2.47, "gap_type": "indirect", "valence_top_at": "Γ", "conduction_bottom_at": "zone-boundary point k = (0.5, 0.5, 0.5)", "least_direct_gap_eV": 2.54, "least_direct_gap_at": "Γ", "sizes_of_the_largest_moments_within_atomic_spheres_μB": {"Fe": 4.0, "Mn": 2.61, "O": 0.12}}, "ground_state": {"method": "r²SCAN+U", "program": "dft", "energy_above_hull_meV_per_atom": 0, "band_gap_eV": 1.44, "magnetic_order": "ferrimagnetic"}, "notes_on_the_results": {"notes": ["Both edges belong to the majority spin."]}, "run_times": {"this_property": ["HSE06 single point with band energies (36 atoms, 24 k-points, bands at 4 k-points, spin-polarised): 87 s on 32 vCPUs (AMD EPYC)."]}}